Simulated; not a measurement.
{"material": "amorphous SiO₂/largely crystalline HfO₂ with an oxide layer of 50% Dy and 50% Sn", "family": "dipole layers between amorphous silica and largely crystalline hafnia", "design": {"dopant": "Sn", "codopant": "Dy", "share": 50}, "added_cations_1e14_per_cm2": {"Dy": 3.63, "Sn": 3.63}, "method": "Learned potentials made this structure. NEP89 quenched the two films, and PET-MAD relaxed them, and then, with every mass set to 25 u, melted the middle of the stack at 5000 K, held it at 3200 K for 4.5 ps, cooled it to 1400 K in 9 ps and then to 100 K, and relaxed it. r²SCAN in our DFT code at 500 eV (PAW, Γ point, dipole correction) then relaxed it for up to 12 steps, towards 0.12 eV/Å. Atoms tagged 0 stayed where the potentials put them, and those tagged 2 moved as one body. The undoped stacks' and crystalline oxides' values were calculated beforehand in our DFT code, with the same PAW files. A threshold shift is the vacuum step of a blank, which is the same stack with a layer of HfO₂, less this stack's. The learned potential is poor for open 4f shells, so it melted Y in place of Dy, and only the DFT relaxation tells the two apart. There Dy is trivalent, with its 4f electrons held in the core, so their levels are left out of the gap.", "check_against_measurements": "This method missed its check: for six elements, differences between mean shifts were 0.32 V off, where 0.25 was allowed and predicting no change gives 0.44. That supports a large change's direction, and not its size. The other quantities are unchecked. Measured with Dy alone, in other stacks: about −0.25 V from a 1 nm cap, of which an unknown share reached the interface (Van Elshocht et al., Journal of Vacuum Science and Technology B 27, 209, 2009). No measured shift was compared for Sn.", "limits": "There is no silicon channel, gate metal or fixed charge, and the layer was put at the interface by hand. The potentials have no explicit long-range electrostatics. PET-MAD's energies favour large dipoles more than r²SCAN's do, so it probably exaggerates differences between layers. The slab's free faces can set its gap. The melt's height is fixed by an assumed volume for each oxide, which the added thickness mostly repeats.", "note": "This is one small glass. Its step scatters from glass to glass by 0.6 to 1.2 V, depending on the layer, so only the mean of many is a prediction. A state's shares are as our DFT code divides it among the atoms, and another division would give other shares.", "caution": "Some of these results are doubtful; see the notes after them.", "zero_of_the_shifts": "The blank only adds HfO₂ to HfO₂, which should shift nothing, yet its vacuum step lies 0.26 ± 0.05 V from that of the stack with no layer, for an unknown cause. So the zero of these shifts is unsure by about that much, and those from the blank were mostly more negative than the measured ones. This layer's mean shift is negative from the blank and positive from the stack with no layer, so the calculation doesn't show which way it moves a threshold.", "threshold_shift_of_all_cells_V": {"mean": -0.231, "standard_error": 0.069, "cells": 121, "mean_from_the_stack_with_no_layer": 0.03}, "r2SCAN": {"vacuum_step_hafnia_less_silica_eV": -0.741, "slab_gap_eV": 2.521, "highest_filled_state_shares": {"Si": 0.0, "O": 0.96, "Hf": 0.04, "Sn": 0.0, "Dy": 0.0}, "lowest_empty_state_shares": {"Si": 0.05, "O": 0.58, "Hf": 0.02, "Sn": 0.34, "Dy": 0.01}, "threshold_shift_V": -1.281, "largest_force_left_eV_per_angstrom": 0.082, "dopants": {"Dy": {"effective_coordination_number": 5.51, "oxygen_bond_angstrom": 2.289, "share_of_its_oxygens_on_Si": 0.45, "share_of_its_oxygens_on_Hf": 0.65}, "Sn": {"effective_coordination_number": 4.5, "oxygen_bond_angstrom": 2.0, "share_of_its_oxygens_on_Si": 0.65, "share_of_its_oxygens_on_Hf": 0.41}}, "Si_O_Si_bridges": 39, "oxygens_on_one_Si": 18, "O_O_bonds": 0}, "structure_from_the_learned_potentials": {"cell_angstrom": [10.5, 10.5, 29.0], "elements": "Si O Si O Si O Si Si O O O Si O Si O O O Si O O O O Si O Si O O O O Si O O O O O O Si Si Si Si Si O O O O O Si O O O O O O O O O Si O O O Si Si O O O Si O Si O O Si Si O O Hf Hf O O Hf O Hf O O O O Hf Hf O Hf O Hf O O Hf O O O O O Hf O Hf O O O O Hf O O O O Hf O O Hf O O Hf Hf O O Hf O Hf Hf O Hf O O O Hf O O O Hf O O O O O O Hf Hf O Sn Dy Sn O O O O Dy Sn O O Dy O O O O O Dy O O O Sn", "tags": "0101000011111101111111011001100100101110100001111000001000010100110100101212211221211221122211122111212111112212111122111222121212212212221212221111111111111111111111", "positions_angstrom": [[3.743, 9.258, 7.211], [3.237, 3.624, 14.865], [0.996, 9.025, 6.369], [4.308, 1.251, 16.075], [5.669, 6.847, 7.377], [3.729, 0.395, 7.424], [1.188, 6.043, 6.05], [9.689, 3.949, 5.819], [0.793, 0.214, 12.377], [1.418, 8.106, 13.051], [8.564, 4.832, 14.787], [8.713, 1.409, 9.298], [1.881, 6.788, 9.765], [1.939, 5.241, 10.361], [6.398, 7.084, 8.802], [5.92, 9.659, 11.6], [3.631, 1.612, 10.662], [10.195, 4.927, 14.81], [0.484, 4.641, 9.804], [9.193, 0.43, 10.527], [7.408, 0.041, 15.283], [6.944, 2.841, 14.861], [3.985, 4.706, 6.171], [9.302, 1.438, 13.127], [3.641, 2.041, 14.833], [5.349, 4.508, 5.246], [6.988, 3.467, 7.079], [8.356, 2.786, 10.12], [8.28, 7.732, 15.773], [10.188, 5.199, 8.484], [9.614, 4.097, 7.446], [3.226, 9.754, 12.614], [8.946, 6.193, 8.769], [3.477, 3.138, 6.41], [2.177, 5.27, 11.932], [4.702, 2.614, 8.491], [7.224, 3.646, 10.915], [6.146, 8.03, 11.966], [4.244, 2.964, 9.982], [4.295, 1.884, 7.107], [7.277, 4.151, 13.997], [2.595, 9.152, 6.062], [4.532, 5.652, 7.422], [8.241, 4.316, 5.113], [0.747, 9.041, 7.98], [3.199, 4.215, 9.886], [1.379, 7.346, 14.482], [7.447, 7.533, 11.025], [0.047, 6.434, 14.342], [8.18, 1.117, 6.075], [0.695, 7.567, 5.703], [9.844, 1.242, 8.084], [0.072, 10.287, 5.881], [0.232, 5.026, 5.232], [1.48, 9.159, 10.552], [2.716, 5.594, 5.646], [6.854, 4.629, 5.928], [5.634, 1.477, 6.295], [7.288, 1.22, 8.486], [7.634, 3.745, 12.468], [9.772, 1.103, 6.433], [9.642, 0.221, 12.081], [5.046, 8.304, 6.874], [3.22, 8.6, 8.604], [7.185, 5.086, 10.263], [7.591, 6.527, 9.726], [6.85, 6.189, 6.438], [1.747, 8.317, 9.193], [0.929, 5.877, 7.661], [10.278, 2.436, 5.635], [1.752, 9.381, 12.126], [7.044, 1.832, 6.99], [4.886, 7.042, 11.939], [3.017, 3.043, 21.874], [8.101, 9.0, 14.378], [1.769, 6.535, 23.46], [5.872, 4.79, 23.884], [9.734, 3.015, 18.318], [5.527, 1.221, 18.632], [0.622, 4.786, 23.887], [1.769, 3.037, 23.46], [4.491, 1.834, 13.448], [8.267, 3.037, 21.875], [6.89, 1.342, 20.101], [9.962, 1.544, 16.048], [9.68, 8.285, 22.356], [7.019, 3.038, 23.461], [2.669, 6.329, 14.754], [2.934, 3.094, 19.708], [0.624, 8.286, 23.881], [4.431, 8.289, 22.356], [5.546, 10.039, 22.071], [4.158, 4.791, 20.239], [5.334, 4.983, 18.527], [2.028, 3.51, 17.853], [0.624, 1.288, 23.883], [8.266, 6.541, 21.874], [9.467, 1.2, 20.138], [1.766, 6.245, 17.833], [5.431, 8.357, 18.546], [3.065, 4.791, 23.833], [8.149, 6.536, 19.682], [0.295, 6.534, 22.071], [1.633, 1.418, 19.726], [6.689, 6.589, 17.997], [4.125, 8.467, 20.256], [8.107, 9.931, 19.755], [9.375, 8.272, 20.182], [0.297, 3.038, 22.07], [3.015, 10.037, 21.873], [6.902, 8.192, 19.97], [9.682, 4.786, 22.357], [1.622, 4.806, 20.022], [9.563, 6.407, 18.237], [0.152, 1.162, 18.336], [4.134, 10.097, 18.291], [8.316, 1.291, 23.832], [1.768, 10.036, 23.458], [2.718, 10.07, 19.746], [1.619, 8.315, 19.602], [7.009, 4.626, 19.621], [9.682, 1.288, 22.357], [5.873, 1.288, 23.886], [7.017, 6.538, 23.459], [8.19, 2.956, 19.73], [3.066, 8.288, 23.831], [2.683, 6.598, 19.804], [3.065, 1.29, 23.826], [1.357, 8.414, 15.71], [8.313, 4.789, 23.829], [4.431, 4.789, 22.357], [9.438, 4.753, 20.218], [8.316, 8.288, 23.833], [8.265, 10.039, 21.875], [0.278, 4.78, 18.485], [5.545, 3.038, 22.072], [3.016, 6.538, 21.874], [5.874, 8.291, 23.883], [4.604, 3.05, 18.457], [0.293, 10.037, 22.071], [7.199, 2.31, 17.789], [4.433, 1.288, 22.355], [7.019, 10.038, 23.462], [5.545, 6.54, 22.069], [2.654, 4.906, 16.404], [3.242, 9.802, 16.258], [0.384, 1.86, 14.256], [0.432, 4.71, 16.246], [4.945, 8.34, 16.474], [4.227, 6.671, 18.609], [1.591, 10.24, 17.788], [0.253, 8.243, 17.8], [7.93, 1.701, 16.073], [0.316, 3.767, 13.854], [2.171, 1.179, 14.762], [6.28, 6.748, 15.761], [4.669, 5.157, 16.599], [9.151, 9.336, 12.706], [6.046, 5.194, 14.046], [6.576, 8.056, 13.584], [9.434, 10.081, 18.145], [3.944, 5.458, 13.08], [6.672, 10.038, 18.263], [4.133, 1.266, 20.221], [5.641, 3.167, 10.862], [4.553, 0.514, 11.995]]}, "structure_after_r2SCAN": {"cell_angstrom": [10.5, 10.5, 29.0], "elements": "Si O Si O Si O Si Si O O O Si O Si O O O Si O O O O Si O Si O O O O Si O O O O O O Si Si Si Si Si O O O O O Si O O O O O O O O O Si O O O Si Si O O O Si O Si O O Si Si O O Hf Hf O O Hf O Hf O O O O Hf Hf O Hf O Hf O O Hf O O O O O Hf O Hf O O O O Hf O O O O Hf O O Hf O O Hf Hf O O Hf O Hf Hf O Hf O O O Hf O O O Hf O O O O O O Hf Hf O Sn Dy Sn O O O O Dy Sn O O Dy O O O O O Dy O O O Sn", "tags": "0101000011111101111111011001100100101110100001111000001000010100110100101212211221211221122211122111212111112212111122111222121212212212221212221111111111111111111111", "positions_angstrom": [[3.743, 9.258, 7.211], [3.068, 3.735, 14.654], [0.996, 9.025, 6.369], [4.153, 1.388, 15.964], [5.669, 6.847, 7.377], [3.729, 0.395, 7.424], [1.188, 6.043, 6.05], [9.689, 3.949, 5.819], [0.756, 0.309, 12.286], [1.391, 8.164, 12.814], [8.397, 4.986, 14.628], [8.71, 1.407, 9.271], [1.81, 6.839, 9.781], [1.919, 5.271, 10.328], [6.398, 7.084, 8.802], [5.895, 9.724, 11.498], [3.553, 1.662, 10.639], [10.019, 5.029, 14.509], [0.486, 4.63, 9.785], [9.147, 0.365, 10.436], [7.2, 0.172, 14.974], [6.784, 2.965, 14.669], [3.985, 4.706, 6.171], [9.17, 1.387, 12.989], [3.519, 2.171, 14.694], [5.349, 4.508, 5.246], [6.988, 3.467, 7.079], [8.383, 2.784, 10.089], [8.233, 7.956, 15.699], [10.188, 5.199, 8.484], [9.614, 4.097, 7.446], [3.196, 9.885, 12.647], [8.946, 6.193, 8.769], [3.477, 3.138, 6.41], [2.117, 5.283, 11.894], [4.702, 2.614, 8.491], [7.208, 3.634, 10.83], [6.103, 8.086, 11.871], [4.217, 2.99, 9.966], [4.295, 1.884, 7.107], [7.154, 4.268, 13.83], [2.595, 9.152, 6.062], [4.532, 5.652, 7.422], [8.241, 4.316, 5.113], [0.747, 9.041, 7.98], [3.211, 4.274, 9.855], [1.165, 7.444, 14.238], [7.42, 7.508, 11.003], [-0.14, 6.522, 13.988], [8.18, 1.117, 6.075], [0.695, 7.567, 5.703], [9.844, 1.242, 8.084], [0.072, 10.287, 5.881], [0.232, 5.026, 5.232], [1.548, 9.321, 10.46], [2.716, 5.594, 5.646], [6.854, 4.629, 5.928], [5.634, 1.477, 6.295], [7.288, 1.22, 8.486], [7.643, 3.829, 12.355], [9.772, 1.103, 6.433], [9.61, 0.189, 11.976], [5.046, 8.304, 6.874], [3.22, 8.6, 8.604], [7.112, 5.048, 10.128], [7.582, 6.508, 9.706], [6.85, 6.189, 6.438], [1.743, 8.357, 9.185], [0.929, 5.877, 7.661], [10.278, 2.436, 5.635], [1.76, 9.509, 12.038], [7.044, 1.832, 6.99], [4.794, 7.173, 11.845], [2.72, 3.187, 21.5], [8.079, 9.132, 14.234], [1.472, 6.679, 23.087], [5.575, 4.934, 23.511], [9.438, 3.156, 17.944], [5.189, 1.355, 18.192], [0.325, 4.93, 23.513], [1.472, 3.181, 23.087], [4.437, 1.927, 13.364], [7.97, 3.181, 21.501], [6.582, 1.47, 19.7], [9.794, 1.649, 15.775], [9.384, 8.429, 21.983], [6.722, 3.182, 23.087], [2.448, 6.461, 14.586], [2.666, 3.222, 19.372], [0.327, 8.43, 23.507], [4.134, 8.433, 21.982], [5.249, 10.183, 21.697], [3.873, 4.945, 19.871], [5.079, 5.12, 18.193], [1.766, 3.594, 17.529], [0.327, 1.432, 23.51], [7.969, 6.685, 21.5], [9.177, 1.358, 19.785], [1.51, 6.357, 17.51], [5.149, 8.493, 18.209], [2.768, 4.935, 23.459], [7.884, 6.684, 19.327], [-0.002, 6.678, 21.697], [1.354, 1.554, 19.411], [6.456, 6.73, 17.685], [3.822, 8.588, 19.895], [7.783, 10.112, 19.379], [9.094, 8.434, 19.755], [-0.0, 3.182, 21.696], [2.718, 10.181, 21.499], [6.616, 8.356, 19.622], [9.384, 4.93, 21.984], [1.341, 4.934, 19.685], [9.304, 6.517, 17.895], [-0.101, 1.329, 18.018], [3.831, 10.172, 17.938], [8.019, 1.435, 23.458], [1.471, 10.18, 23.084], [2.413, 10.193, 19.392], [1.325, 8.447, 19.231], [6.734, 4.766, 19.282], [9.385, 1.432, 21.983], [5.576, 1.432, 23.512], [6.72, 6.682, 23.086], [7.881, 3.08, 19.37], [2.769, 8.432, 23.457], [2.407, 6.743, 19.441], [2.768, 1.434, 23.452], [1.038, 8.554, 15.411], [8.016, 4.933, 23.455], [4.134, 4.933, 21.984], [9.157, 4.892, 19.853], [8.02, 8.432, 23.459], [7.968, 10.183, 21.501], [-0.0, 4.905, 18.16], [5.248, 3.182, 21.698], [2.719, 6.682, 21.5], [5.577, 8.435, 23.51], [4.333, 3.216, 18.109], [-0.004, 10.181, 21.697], [6.918, 2.467, 17.453], [4.136, 1.432, 21.981], [6.722, 10.182, 23.088], [5.248, 6.684, 21.696], [2.438, 5.033, 16.163], [2.967, 9.903, 15.944], [0.259, 1.975, 14.036], [0.272, 4.808, 15.917], [4.713, 8.452, 16.111], [3.962, 6.805, 18.244], [1.304, 10.385, 17.448], [-0.128, 8.413, 17.485], [7.759, 1.78, 15.837], [0.066, 3.843, 13.532], [2.046, 1.317, 14.589], [6.163, 6.923, 15.507], [4.469, 5.324, 16.245], [9.197, 9.276, 12.577], [5.943, 5.32, 13.819], [6.574, 8.126, 13.468], [9.116, 10.296, 17.766], [3.836, 5.618, 13.047], [6.371, 10.18, 17.871], [3.85, 1.391, 19.822], [5.645, 3.097, 10.822], [4.552, 0.593, 11.946]]}, "notes_on_the_results": {"known_limit": "Where our DFT code holds a lanthanide's 4f shell in the core, it uses pslibrary's PAW files with an added f projector. That projector was set by agreement with VASP, so a repeat in VASP isn't wholly independent. "}, "run_times": ["melt and quench of 2 cells with the learned potential PET-MAD, 64 runs (166 atoms): 2,540 to 7,335 s each on 4 vCPUs (AMD EPYC, Intel Xeon).", "r²SCAN relaxation in our DFT code, 127 runs (166 atoms): 110 to 2,167 s each on 16 vCPUs (AMD EPYC, Intel Xeon).", "HSE06 single point in our DFT code, 3 runs (166 atoms): 571 to 743 s each on 16 vCPUs (AMD EPYC)."]}